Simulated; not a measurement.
{"what": "The passage of one V atom through monolayer 1H-WSe₂ with two neighbouring Se vacancies in the upper face.", "series": ["Metals through monolayer 1H-WSe₂ with two neighbouring Se vacancies in the upper face (the metal changes)", "V through openings in monolayer 1H-WSe₂ (the opening changes)"], "method": "Plane-wave PAW DFT in our DFT code, with a smooth cutoff about 450 eV, Gaussian smearing of 0.01 eV, a dipole correction and a search for lower electronic states at each minimum and top. Structures, and every value that names no other method, are from r²SCAN+rVV10 on Γ alone, at its own lattice constant. The values of HSE06+rVV10, rev-vdW-DF2, RPBE are single points at those structures, and not their own minima or saddles. HSE06's rVV10 has our DFT code's own fitted damping. RPBE has no dispersion. Each value under energies includes the change that r²SCAN+rVV10 gave on a Γ-centred 3×3 k-mesh. The periodic cell is neutral, with one guest, and the sheet free-standing, with no substrate, metal film or field. Energies are static, with no zero-point or thermal terms, and with collinear spin and no spin–orbit coupling.", "search": "The learned potential PET-MAD-S 1.6 proposed the structures: it dropped the atom on up to ten spots of each face (or of one, where they're alike) and put it at 16 random places in the sheet, all within 2.3 Å of the defect's middle, and relaxed 14 ways through, of which 1 had its minima relaxed in DFT. The minima and tops given here were then relaxed in r²SCAN+rVV10, with every atom free and the cell fixed, the tops by a climbing elastic band. The atom was also dropped into the widest channel, and straight over the potential's best landing, in r²SCAN+rVV10 itself. The path is the lowest over all those hops, which may be joined through copies by symmetry. Hops that looked far lower than the highest weren't climbed. No path was tried on which the atom stays behind in place of one of the sheet's, so a lower route may exist.", "lab_check": "The barriers are unchecked, as we found no measured one for a metal's passage through a known opening. Against related measurements, mostly on supported sheets or bulk crystals, r²SCAN+rVV10 missed two of our marks. Taking a top under the free atom's energy plus 0.3 eV as passable, it gave 4 of 5 reported outcomes (3 of them inferred with DFT's help), but not the only one that was blocked, Au at bilayer silica. For K on graphene it gave a binding 46% (0.46 eV) stronger, and a height just over 7% lower, than those on graphite, against marks of 25% and 7%. It met our marks on 6 bond lengths in graphene's holes (1.2% off on average; 4 are EXAFS fits of N-doped carbon powders) and on adatoms' sites and magnetism (5 of 6 right, but not Co's site).", "known_errors": "The search can miss a lower path or minimum. A second one, with other random starts and twice the effort, moved 5 of 58 random cases' barriers by over 0.1 eV: one down by 0.4 eV (53%), and four up by 8 to 14%. Another learned potential led DFT to a barrier over 0.1 eV lower in 2 of 27 (by 4 to 5%), and to such a deeper minimum in 1 of 28 (by 7% of its binding). Cells about twice as large moved 10 barriers by 0.05 eV on average (1.5% of their mean, but 45% of the smallest), and their binding energies by up to 7%, though the cases that depend most on the k-mesh weren't among them. In 4 cases VASP, on the same structures, differed by up to 0.02 eV in the barrier (at most 8%) and up to 0.13 eV in the binding energy (29% of that one).", "definitions": "A minimum counts if the guest has pulled none of the sheet's atoms from its place and lies within 3.1 Å of the defect's axis, or else only where no other was found. A landing is the lowest such one that an atom dropped from that side relaxed into, which can lie within the sheet, or at which the proposed paths stopped at over 2.2 Å from the middle on that side, if the way from there has the same top. A barrier is the path's top over that landing, so it leaves out the energy to get away again afterwards. The binding energy is the free atom's and the empty sheet's, less that of the deepest minimum that counts, which needn't lie on the path. A height is over the sheet's middle plane, as that lies about the atom. The solid metal is bcc V.", "empty_sheet": {"cell": "W27Se52", "unstrained_lattice_constant_A": 3.299, "faces_are_alike": false, "widest_straight_channel_radius_to_the_nuclei_A": 1.67, "cell_moment_muB": {"r²SCAN+rVV10": 0.0, "HSE06+rVV10": 0.0, "rev-vdW-DF2": 0.0, "RPBE": 0.0}, "highest_filled_and_lowest_empty_level_from_the_upper_vacuum_eV": {"r²SCAN+rVV10": [-5.39, -4.25], "HSE06+rVV10": [-5.62, -4.1]}, "about": "This is the lowest form that was found from starts near the plain cut. One whose atoms have hopped to other sites could be lower.", "largest_move_as_the_opening_relaxed_A": 0.35}, "free_atom_moment_muB": {"r²SCAN+rVV10": 5.0, "HSE06+rVV10": 5.0, "rev-vdW-DF2": 5.0, "RPBE": 5.0}, "energies": {"barrier_from_above_eV": {"r²SCAN+rVV10": 2.81, "HSE06+rVV10": 3.1, "rev-vdW-DF2": 2.64, "RPBE": 2.71}, "barrier_from_below_eV": {"r²SCAN+rVV10": 0.73, "HSE06+rVV10": 1.15, "rev-vdW-DF2": 0.2, "RPBE": 0.42}, "binding_energy_eV": {"r²SCAN+rVV10": 4.13, "HSE06+rVV10": 3.82, "rev-vdW-DF2": 4.48, "RPBE": 3.74}, "top_over_the_free_atom_eV": {"r²SCAN+rVV10": -1.32, "HSE06+rVV10": -0.72, "rev-vdW-DF2": -1.83, "RPBE": -1.02}, "deepest_minimum_over_the_solid_metal_eV": {"r²SCAN+rVV10": 0.78}, "top_over_the_solid_metal_eV": {"r²SCAN+rVV10": 3.59}, "deepest_minimum_over_an_adatom_on_the_perfect_sheet_eV": {"r²SCAN+rVV10": -2.58, "HSE06+rVV10": -2.61, "rev-vdW-DF2": -2.71, "RPBE": -2.58}, "top_over_an_adatom_on_the_perfect_sheet_eV": {"r²SCAN+rVV10": 0.22, "HSE06+rVV10": 0.49, "rev-vdW-DF2": -0.07, "RPBE": 0.13}}, "agreement": {"barrier_from_above": "The 4 functionals span 0.46 eV (16% of r²SCAN+rVV10's value), and agree on the sign.", "binding_energy": "The 4 functionals span 0.74 eV (18% of r²SCAN+rVV10's value), and agree on the sign.", "top_over_the_free_atom": "The 4 functionals span 1.11 eV (84% of r²SCAN+rVV10's value), and agree on the sign."}, "rates": {"about": "log₁₀ of the passages a second of an atom at the upper landing, by Arrhenius's law with an assumed, and not calculated, attempt frequency of 10¹³ per second. It leaves out getting away on the far side, and the atom's leaving by easier ways.", "at_100_C": {"r²SCAN+rVV10": -25.0, "HSE06+rVV10": -28.9, "rev-vdW-DF2": -22.7, "RPBE": -23.6, "spread_in_decades": 6.2}, "at_400_C": {"r²SCAN+rVV10": -8.0, "HSE06+rVV10": -10.2, "rev-vdW-DF2": -6.8, "RPBE": -7.3, "spread_in_decades": 3.4}}, "landing_from_above": {"height_A": 1.86, "nearest_neighbours_A": {"W": [2.54, 2.59, 2.69], "Se": [2.78, 2.84]}, "guest_hirshfeld_moment_muB": 1.34, "guest_bader_charge_e": 0.83, "largest_move_of_a_sheet_atom_A": 0.11, "cell_moment_muB": {"r²SCAN+rVV10": 1.0, "HSE06+rVV10": 1.0, "rev-vdW-DF2": 1.0, "RPBE": 1.0}, "highest_filled_and_lowest_empty_level_from_the_upper_vacuum_eV": {"r²SCAN+rVV10": [-4.91, -4.02], "HSE06+rVV10": [-5.26, -3.88]}}, "landing_from_below": {"height_A": -3.08, "nearest_neighbours_A": {"Se": [2.43, 2.45, 2.48], "W": [3.07]}, "guest_hirshfeld_moment_muB": 3.03, "guest_bader_charge_e": 1.03, "largest_move_of_a_sheet_atom_A": 0.16, "cell_moment_muB": {"r²SCAN+rVV10": 3.0, "HSE06+rVV10": 3.0, "rev-vdW-DF2": 3.0, "RPBE": 3.0}, "highest_filled_and_lowest_empty_level_from_the_upper_vacuum_eV": {"r²SCAN+rVV10": [-4.86, -4.43], "HSE06+rVV10": [-5.09, -4.19]}}, "top_of_the_path": {"height_A": -2.08, "nearest_neighbours_A": {"Se": [2.28, 2.33, 2.37], "W": [2.33]}, "guest_hirshfeld_moment_muB": 1.22, "guest_bader_charge_e": 1.07, "sheet_bonds_opened": ["Se–W from 2.51 to 3.58 Å"], "largest_move_of_a_sheet_atom_A": 0.73, "cell_moment_muB": {"r²SCAN+rVV10": 1.0, "HSE06+rVV10": 1.0, "rev-vdW-DF2": 1.0, "RPBE": 1.0}, "highest_filled_and_lowest_empty_level_from_the_upper_vacuum_eV": {"r²SCAN+rVV10": [-5.1, -4.46], "HSE06+rVV10": [-5.35, -4.4]}, "energy_of_bending_the_sheet_alone_eV": 3.68}, "path": {"about": "From above to below, in r²SCAN+rVV10, without the finer mesh. Energies count from the landing from above, and the images' include the smearing's entropy.", "steps": [{"minimum_eV": 0.0, "height_A": 1.86, "nearest_neighbours_A": {"W": [2.54, 2.59, 2.69], "Se": [2.78, 2.84]}}, {"hop": "climbed", "top_eV": 1.82, "images_height_A": [1.86, 1.21, 0.94, 0.41, 0.39, 0.24, -0.13, -0.36, -0.53], "images_eV": [0.0, 0.95, 1.38, 1.8, 1.82, 1.57, 1.79, 1.76, 1.07], "images_cell_moment_muB": [1.0, 1.0, 1.0, 1.0, 1.0, 1.0, 1.0, 1.0, 1.0], "its_dips_relaxed": [{"minimum_eV": 1.56, "height_A": 0.22, "nearest_neighbours_A": {"W": [2.33, 2.4, 2.68, 2.97], "Se": [2.45, 2.56, 2.62, 2.66]}}]}, {"minimum_eV": 1.07, "height_A": -0.53, "nearest_neighbours_A": {"Se": [2.36, 2.38, 2.54, 2.57], "W": [2.36, 2.83, 2.88, 3.21, 3.31]}}, {"hop": "climbed", "top_eV": 2.79, "images_height_A": [-0.53, -0.84, -1.59, -2.08, -2.85, -3.51, -3.43, -3.54, -3.08], "images_eV": [1.07, 1.49, 2.22, 2.79, 2.45, 2.56, 2.6, 2.52, 2.08], "images_cell_moment_muB": [1.0, 1.0, 1.0, 1.0, 5.0, 5.0, 5.0, 5.0, 3.0], "its_dips_relaxed": [{"minimum_eV": 2.32, "height_A": -3.01, "nearest_neighbours_A": {"Se": [2.42, 2.43, 2.44], "W": [2.93]}}]}, {"minimum_eV": 2.08, "height_A": -3.08, "nearest_neighbours_A": {"Se": [2.43, 2.45, 2.48], "W": [3.07]}}], "crosses_this_far_from_the_axis_A": 2.0}, "structures": {"about": "Cartesian positions in Å, from r²SCAN+rVV10, of the guest and of 24 of the sheet's atoms about its way.", "cell": [[14.846, 8.572, 0.0], [-14.846, 8.572, 0.0], [0.0, 0.0, 17.0]], "empty": ["W 2.30 -0.55 -0.15", "Se 3.95 -1.41 1.60", "Se 4.11 -1.41 -1.70", "Se -3.97 1.44 1.63", "Se -4.11 1.45 -1.69", "W -0.72 -0.41 -0.25", "Se 0.80 -1.45 -1.93", "W -2.35 2.32 -0.11", "Se -0.86 1.42 -1.93", "Se -2.41 4.18 1.62", "W 0.68 2.27 -0.15", "Se 2.18 1.26 1.59", "Se 2.45 1.41 -1.73", "Se 0.75 4.13 1.60", "Se 0.83 4.26 -1.70", "W -2.40 -3.26 -0.02", "Se -0.74 -4.16 1.63", "Se -0.80 -4.28 -1.69", "W 0.84 -3.19 -0.11", "Se 2.41 -4.18 1.62", "Se 2.46 -4.30 -1.70", "W -4.03 -0.44 -0.02", "Se -2.20 -1.27 1.57", "Se -2.45 -1.41 -1.76"], "landing_from_above": ["V -0.72 1.15 1.63", "W 2.31 -0.58 -0.17", "Se 3.96 -1.43 1.59", "Se 4.14 -1.42 -1.71", "Se -3.96 1.43 1.64", "Se -4.14 1.42 -1.70", "W -0.69 -0.46 -0.33", "Se 0.87 -1.48 -2.01", "W -2.37 2.34 -0.13", "Se -0.85 1.43 -1.96", "Se -2.42 4.20 1.61", "W 0.73 2.28 -0.20", "Se 2.12 1.19 1.62", "Se 2.50 1.38 -1.75", "Se 0.73 4.13 1.59", "Se 0.82 4.32 -1.73", "W -2.39 -3.24 -0.03", "Se -0.72 -4.14 1.61", "Se -0.81 -4.29 -1.70", "W 0.85 -3.20 -0.15", "Se 2.41 -4.18 1.60", "Se 2.48 -4.31 -1.72", "W -4.05 -0.46 -0.02", "Se -2.18 -1.22 1.59", "Se -2.50 -1.43 -1.79"], "landing_from_below": ["V 0.94 2.44 -3.24", "W 2.31 -0.71 -0.16", "Se 3.94 -1.45 1.62", "Se 4.14 -1.45 -1.72", "Se -3.94 1.48 1.60", "Se -4.14 1.46 -1.69", "W -0.57 -0.37 -0.31", "Se 0.82 -1.54 -1.99", "W -2.35 2.43 -0.16", "Se -0.97 1.40 -2.04", "Se -2.42 4.21 1.62", "W 0.55 2.28 -0.19", "Se 2.06 1.19 1.50", "Se 2.51 1.33 -1.75", "Se 0.71 4.12 1.56", "Se 0.81 4.37 -1.73", "W -2.38 -3.28 -0.01", "Se -0.71 -4.16 1.63", "Se -0.81 -4.31 -1.68", "W 0.88 -3.24 -0.14", "Se 2.43 -4.20 1.63", "Se 2.49 -4.35 -1.71", "W -4.01 -0.42 -0.02", "Se -2.10 -1.22 1.51", "Se -2.41 -1.42 -1.73"], "top_of_the_path": ["V -1.01 -0.62 -2.39", "W 2.42 -0.49 -0.19", "Se 3.98 -1.41 1.61", "Se 4.24 -1.41 -1.70", "Se -3.96 1.41 1.54", "Se -4.17 1.49 -1.74", "W -0.24 -0.52 -0.20", "Se 1.15 -1.57 -2.15", "W -2.38 2.39 -0.18", "Se -0.83 1.68 -2.06", "Se -2.42 4.16 1.63", "W 0.69 2.32 -0.14", "Se 2.19 1.26 1.59", "Se 2.51 1.48 -1.73", "Se 0.74 4.13 1.64", "Se 0.86 4.32 -1.68", "W -2.46 -3.30 -0.17", "Se -0.78 -4.10 1.53", "Se -0.82 -4.35 -1.77", "W 0.82 -3.23 -0.21", "Se 2.37 -4.16 1.58", "Se 2.52 -4.36 -1.71", "W -4.12 -0.44 -0.16", "Se -2.17 -1.22 1.29", "Se -2.99 -1.71 -2.16"]}, "run_times": ["relaxation with r²SCAN+rVV10 in our DFT code (3 atoms): 8 s on 8 vCPUs (AMD EPYC).", "starting structures, relaxed by the learned potential PET-MAD-S 1.6 (79 atoms): 58 s on 4 vCPUs (AMD EPYC).", "r²SCAN+rVV10 relaxations in our DFT code, with searches for lower electronic states, 28 runs (79 to 80 atoms): 139 to 3,153 s each on 16 vCPUs (AMD EPYC, AMD EPYC 9755, Intel Xeon).", "a search for resting places and paths, by the learned potential PET-MAD-S 1.6 (80 atoms): 1,193 s on 8 vCPUs (AMD EPYC).", "r²SCAN+rVV10 climbing elastic band in our DFT code, with a search for lower electronic states at its top, 2 runs (80 atoms): 3,251 to 3,452 s each on 16 vCPUs (AMD EPYC).", "single points in our DFT code, with searches for lower electronic states, by r²SCAN+rVV10, rev-vdW-DF2, RPBE, 5 runs (1 to 80 atoms): 73 to 1,314 s each on 16 vCPUs (AMD EPYC, Intel Xeon).", "HSE06+rVV10 single point in our DFT code, started from r²SCAN+rVV10's, with searches for lower electronic states, 3 runs (80 atoms): 43 to 53 s each on one H100.", "single points in our DFT code, with searches for lower electronic states, by r²SCAN+rVV10 (79 atoms): 471 s on 16 vCPUs (AMD EPYC).", "HSE06+rVV10 single point in our DFT code, started from r²SCAN+rVV10's, with searches for lower electronic states, 2 runs (1 to 79 atoms): 24 to 45 s each on one H200.", "r²SCAN+rVV10 relaxation of the solid metal in our DFT code (1 atoms): 11 s on 8 vCPUs (AMD EPYC)."]}